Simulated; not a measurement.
{"formula": "CsSbF4", "space_group": "Pbam", "property": "point defect", "of": {"defect": "interstitial H"}, "method": {"name": "DD-RSH-CAM supercell at one k-point, with the atoms held where r²SCAN left them after a search in PBEsol, and corrected for its size", "program": "VASP 6.6.1, with our DFT code for the band gap and the permittivities, and pydefect 0.10.1 for the correction", "known_error": "Hydrogen's levels were 0.13 eV from measured ones on average in eight semiconductors, though in wide gaps it came out deep where a shallow state is also seen."}, "notes": ["Charges from +1 to −1 were calculated, in a supercell of 96 atoms whose images lie 11.5 Å apart. There, at one mean-value k-point, away from Γ, VASP relaxed eleven defect structures with PBEsol, and then, with r²SCAN, the best at each charge that the defect held. A relaxation stops, often at its first step in the second functional, once it is predicted to gain under 4 meV more in the first or 8 meV in the second, and that gain is counted. One that runs out of steps may have up to 50 meV left. The size correction (after Kumagai and Oba) uses a static permittivity of 7.0 to 15.1 by axis.", "Only its likeliest places were calculated, so a lower one may have been missed. Only the nearest neighbours are listed, so longer bonds may be left out.", "In our tests on seven alkali halides, DD-RSH-CAM's gap was within 0.45 eV of the measured one in five, and 0.8 and 1.3 eV too wide in the two fluorides. So this gap may be too wide, and levels may lie nearer one edge or both than is given.", "The remaining notes are on the crystal's structure and ground state.", "The gap of a halide in r²SCAN is typically 25 to 35% too narrow, by our tests."], "caution": "Some of these results are doubtful; see the notes after them.", "values": {"host_band_gap_eV": 8.12, "stable_charges": [1, -1], "transition_levels": [{"charges": "+1/-1", "above_valence_band_eV": 4.85, "below_conduction_band_eV": 3.26}]}, "structure": {"cell": {"a": 9.619, "b": 15.702, "c": 6.342}, "sites": [["Cs", "4g", 0.0914, 0.1155, 0], ["Cs", "4h", 0.1384, 0.7624, 0.5], ["Sb", "4g", 0.0292, 0.3712, 0], ["Sb", "4h", 0.2129, 0.499, 0.5], ["F", "4g", 0.112, 0.7182, 0], ["F", "4h", 0.1627, 0.0966, 0.5], ["F", "8i", 0.1106, 0.2949, 0.2236], ["F", "8i", 0.1237, 0.5857, 0.2442], ["F", "8i", 0.1596, 0.9524, 0.2796]], "relaxed_in": "r²SCAN", "starting_structure": "a measured one from the Crystallography Open Database"}, "ground_state": {"method": "r²SCAN", "program": "our DFT code", "energy_above_hull_meV_per_atom": 0, "magnetic_order": "none"}, "notes_on_the_results": {"notes": ["VASP then ran DD-RSH-CAM on three of the defect's structures and on the perfect cell, with the atoms held. Those are the states that were stable in r²SCAN or might become so, and the hybrid hasn't tested any other charge. The valence-band top is the perfect cell's highest level, moved by r²SCAN's step from its k-point to the true top, and the gap of 8.1 eV is DD-RSH-CAM's by our DFT code. These values leave out spin–orbit coupling, which narrows the ground state's gap by 0.06 eV. DD-RSH-CAM's share of exact exchange falls from 100% at short range to 40% at long range, which is the inverse of the crystal's electronic permittivity, and is half way between at 0.4 Å.", "As the Fermi level rises through the gap, the defect's charge goes from +1 to −1. (+1/−1) lies 4.85 eV above the valence-band top and 3.26 eV below the conduction-band bottom. It takes more than one electron at once (negative U), and there the charge 0 lies 0.88 eV higher.", "Counting from the valence-band top, the study from r²SCAN's energies, in HSE06's gap of 5.8 eV, has (+1/−1) at 3.27 eV. That puts (+1/−1) 2.57 eV below HSE06's conduction-band bottom.", "At a charge of +1, it has 2 F at 1.14 Å, and one F atom has moved 0.8 Å towards it. At a charge of −1, it has 1 Sb at 1.70 Å, and 3 F atoms have moved 0.9 Å off their sites.", "At a charge of +1, DD-RSH-CAM leaves a force of 1.9 eV/Å, net of any in the perfect cell, on an atom, so that state might gain up to some tenths of an eV by relaxing."]}, "run_times": {"this_property": ["Our DFT code, r²SCAN DFPT permittivity and Born charges with their ground state (48 atoms, 12 k-points, further k-points of its own for the field's response): 34 s on 16 vCPUs (Intel Xeon).", "Our DFT code, RPA@r²SCAN dielectric matrix at one q-point with its ground state (48 atoms, 2 k-points, 3,996 empty bands, 100 eV screening cutoff): 5.7 min on 16 vCPUs (Intel Xeon).", "Our DFT code, DD-RSH-CAM single point (48 atoms, 6 k-points): 3.8 min on 32 vCPUs (Intel Xeon).", "Our DFT code, DD-RSH-CAM's screened stand-in single point with band energies (48 atoms, 6 k-points, bands at 3 k-points): 6.0 min on 32 vCPUs (Intel Xeon).", "Our DFT code, r²SCAN single point (48 atoms, 12 k-points): 34 s on 4 vCPUs (Intel Xeon).", "Our DFT code, HSE06 single point with band energies (48 atoms, 6 k-points, bands at 3 k-points): 5.5 min on 32 vCPUs (Intel Xeon).", "Our DFT code, r²SCAN single point with band energies (48 atoms, 30 k-points, bands at 4 k-points): 24 s on 16 vCPUs (Intel Xeon).", "Our DFT code, r²SCAN DFPT Γ-point phonons, permittivity and Born charges with their ground state (48 atoms, 12 k-points, further k-points of its own for the field's response): 5.9 min on 16 vCPUs (Intel Xeon).", "pydefect, finite-size charge corrections, 13 runs: 2 to 7 s each on 4 vCPUs, summing to 32 s.", "Its runs, timed or not, include those on the perfect crystal, and the semilocal search for the defect's structures."]}}